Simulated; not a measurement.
{"formula": "KTlO2", "space_group": "R-3m", "property": "surface energy and band edges", "of": {"face": "(2 1 -3 4)", "termination": "KTlO2, with KTlO2 at 1.10 Å beneath it as cut"}, "method": {"name": "r²SCAN on a slab, with HSE06 for the band edges that are marked so", "program": "dft", "known_error": "In our tests on ten faces, ionisation energies were on average 0.4 eV off in HSE06 and 0.8 in r²SCAN, and up to 1.1 and 1.7 too low (MgO), and seven faces' affinities 0.3 and 0.4 eV off on average, and up to 0.9 and 1.2; the surface energy is untested."}, "notes": ["The cut breaks 10.5 K–O (2.72 Å) and 10.5 Tl–O (2.32 Å) bonds per nm², for the two new faces together.", "The slab is bare and stoichiometric. A learned potential (PET-OMat) chose its cut and starting positions, from which r²SCAN relaxed it, with its middle held. A reconstruction may have been missed.", "The remaining notes are on the crystal's structure and ground state.", "The gap in r²SCAN is typically 20 to 30% too narrow, by our tests."], "structure": {"cell": {"a": 3.449, "c": 18.302}, "sites": [["K", "3a", 0, 0, 0], ["Tl", "3b", 0, 0, 0.5], ["O", "6c", 0, 0, 0.232]], "relaxed_in": "r²SCAN", "starting_structure": "a calculated one from the Materials Project", "slab": {"atoms": 60, "thickness_A": 16.4, "surface_cell": {"a": 6.42, "b": 9.13, "gamma": 78.3}}}, "values": {"surface_energy_J_per_m2": 0.6, "ionisation_energy_eV": 4.69, "electron_affinity_eV": 3.38, "ionisation_energy_hse06_eV": 5.27, "electron_affinity_hse06_eV": 3.19, "gap_at_face_eV": 1.3, "tensile_surface_stress_averaged_over_directions_N_per_m": 1.2, "outer_atoms_move_out_from_slab_middle_A": {"O": 0.05, "K": 0.28, "Tl": -0.11}}, "ground_state": {"method": "r²SCAN", "program": "dft", "energy_above_hull_meV_per_atom": 0, "magnetic_order": "none"}, "notes_on_the_results": {"notes": ["The values leave out spin–orbit coupling, which takes the crystal's gap from 1.30 to 1.25 eV, and can move both band edges."]}, "run_times": {"this_property": ["The learned potential PET-OMat, first guess at the structure, which DFT may not use (4 atoms): 8 s on 4 vCPUs (Intel Xeon).", "The learned potential PET-OMat, screening and relaxations of candidate slabs, 3 runs (at most 128 atoms): from 44 s (1 face) to 2.6 min (13 faces) on 16 vCPUs (AMD EPYC), summing to 4.2 min.", "r²SCAN relaxation in a fixed cell, 6 runs (cell with vacuum): from 8 s (24 atoms, 15 k-points, 4 steps) to 34 s (56 atoms, 9 k-points, 5 steps) on 16 vCPUs (Intel Xeon), summing to 2.5 min.", "r²SCAN single point, 8 runs: from 7 s (4 atoms, 180 k-points) to 40 s (40 atoms, 4 k-points, cell with vacuum) on 4 vCPUs (Intel Xeon), summing to 3.1 min.", "r²SCAN single point, 4 runs (12 k-points, cell with vacuum): from 17 s to 36 s (both of those: 40 atoms) on 16 vCPUs (Intel Xeon), summing to 1.7 min.", "r²SCAN single point with band energies, 3 runs (cell with vacuum): from 18 s (32 atoms, 18 k-points, bands at 28 k-points) to 56 s (60 atoms, 12 k-points, bands at 17 k-points) on 16 vCPUs (Intel Xeon), summing to 2.1 min.", "r²SCAN single point with band energies, 2 runs (4 atoms, bands at 1 k-point): 5 s (256 k-points) and 5 s (108 k-points) on 4 vCPUs (Intel Xeon).", "HSE06 single point (4 atoms, 256 k-points): 9 s on 16 vCPUs (AMD EPYC).", "HSE06 single point, 3 runs (cell with vacuum): from 36 s to 58 s (both of those: 40 atoms, 4 k-points) on 16 vCPUs (Intel Xeon), summing to 2.3 min.", "Together these used 3.7 vCPU-hours.", "These runs were for 3 cuts of its faces together."]}}